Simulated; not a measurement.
{"formula": "Tl2Mg3Br8", "space_group": "C2/m", "property": "relaxed structure and formation energy", "method": {"name": "r²SCAN+rVV10", "program": "our DFT code"}, "notes": ["A learned potential took the relaxation's first steps, and DFT finished it. No distortion of lower symmetry was looked for, except any that an order of spins or orbitals brings, so the crystal may be unstable against one.", "The values with spin–orbit coupling rest on a further run, with no atom moved. All the others leave it out. In our tests on six compounds, our DFT code and VASP differed by 0.01 eV per atom on average in the coupling's effect on the formation energy.", "The hull is built from a list of measured and predicted phases of these elements, in the same method. Most of those were relaxed by a learned potential and then loosely by DFT, which in a few left the potential's cell as it was.", "Without spin–orbit coupling, which lowers free atoms of Tl, Pb, Bi and Po, the cohesive energy is too high.", "A label such as Mg1 counts that element's sites, in the structure's order.", "The formation energy is relative to hcp Tl, hcp Mg and solid Br₂.", "Our list of phases has no other structure of this formula, so none was compared.", "Without spin–orbit coupling, the gap in r²SCAN+rVV10 of a halide of Tl or Pb is typically about 10% too narrow.", "With spin–orbit coupling a gap in r²SCAN+rVV10 is usually too narrow, so it needn't be nearer the real one than the gap without."], "values": {"formation_energy_eV_per_atom": -1.441, "energy_above_hull_meV_per_atom": 49, "cohesive_energy_eV_per_atom": 3.13, "band_gap_eV": 4.07, "gap_is_direct": false, "least_direct_gap_eV": 4.2, "density_g_per_cm3": 4.58, "volume_Å3_per_atom": 31.29, "magnetic_order": "none", "formation_energy_with_spin_orbit_eV_per_atom": -1.411, "band_gap_with_spin_orbit_eV": 3.75, "least_direct_gap_with_spin_orbit_eV": 3.75, "dimensions_of_bonding": 3, "is_polar": false, "nearest_neighbours_Å": {"Mg–Br": 2.63, "Tl–Br": 3.22}, "neighbours": {"Tl": "6 Br (1 at 3.22, 2 at 3.23 and 3 at 3.34 Å) [TlBr₆ trigonal prism]", "Mg1": "6 Br (4 at 2.64 and 2 at 2.71 Å) [MgBr₆ octahedron, angles 86 to 94°]", "Mg2": "6 Br (2 at 2.63, 2 at 2.67 and 2 at 2.77 Å) [MgBr₆ octahedron, angles 84 to 96°]", "Br1": "3 Mg (1 at 2.71 and 2 at 2.77 Å) and 1 Tl at 3.34 Å", "Br2": "2 Mg at 2.63 Å (91° apart) and 1 Tl at 3.22 Å", "Br3": "2 Mg at 2.64 and 2.67 Å (97° apart) and 2 Tl at 3.23 and 3.34 Å"}, "shortest_distances_of_other_pairs_Å": {"Mg–Mg": 3.77}, "lowest_mixture_of_other_formulas": [{"formula": "TlMgBr3", "space_group": "Pnma", "share_of_atoms": 0.769, "formation_energy_eV_per_atom": -1.424, "structure_is_by_analogy": true}, {"formula": "MgBr2", "space_group": "P-3m1", "share_of_atoms": 0.231, "formation_energy_eV_per_atom": -1.71, "structure_is_from": "the Materials Project"}], "energy_above_that_mixture_meV_per_atom": 49}, "structure": {"cell": {"a": 15.871, "b": 7.833, "c": 6.838, "beta": 106.87}, "sites": [["Tl", "4i", 0.2613, 0, 0.8351], ["Mg", "2a", 0, 0, 0], ["Mg", "4h", 0, 0.2597, 0.5], ["Br", "4i", 0.098, 0, 0.397], ["Br", "4i", 0.3932, 0, 0.5551], ["Br", "8j", 0.0952, 0.2382, 0.8909]], "relaxed_in": "r²SCAN+rVV10", "before_relaxation": {"source": "a calculated one from the Alexandria database", "space_group": "C2/m", "cell": {"a": 16.113, "b": 8.031, "c": 6.972, "beta": 107.02}, "sites": [["Tl", "4i", 0.265, 0, 0.8344], ["Mg", "2a", 0, 0, 0], ["Mg", "4h", 0, 0.2589, 0.5], ["Br", "4i", 0.0962, 0, 0.3967], ["Br", "4i", 0.3955, 0, 0.5534], ["Br", "8j", 0.0954, 0.2331, 0.8881]]}}, "notes_on_the_results": {"notes": ["Through its 6 Br, Tl shares edges with 2 Tl and 3 Mg, and corners with 7 Mg. Through its 6 Br, Mg1 shares edges with 2 Tl and 4 Mg, and corners with 6 Tl. Through its 6 Br, Mg2 shares edges with 2 Tl and 4 Mg, and corners with 4 Tl.", "No moments survive from a start with parallel spins.", "The band gap is indirect, from a point near k = (1, 0.24, 0) to a point near k = (0.59, 0.04, −0.35). The least direct gap lies at the zone-boundary point k = (1, 0, 0). Here k is in the reciprocal axes of the conventional cell."], "on_the_method": {"known_error": "On compounds with a large volume per atom in our tests, it missed measured formation enthalpies by 0.06 eV per atom and volumes by 1.7% on average. Its competing phases and elements may have used any of our builds. Put on one zero, their energies agreed within 0.13 meV per atom in nine of ten, but about one magnetic run in fifty ended in another state."}}, "run_times": {"relaxation_and_ground_state": ["The learned potential PET-MAD, first guess at the structure, which DFT may not use (13 atoms): 18 s on 4 vCPUs (AMD EPYC).", "Our DFT code, r²SCAN+rVV10 single point, 2 runs (13 atoms): 11 s (16 k-points) and 30 s (24 k-points, spin-polarised) on 4 vCPUs (Intel Xeon).", "Our DFT code, r²SCAN+rVV10 relaxation, 2 runs (13 atoms): 8 s (24 k-points, 6 steps) and 9 s (120 k-points, 2 steps) on 16 vCPUs (Intel Xeon).", "Our DFT code, r²SCAN+rVV10 single point with band energies, 3 runs (13 atoms, 30 k-points): from 4 s (bands at 30 k-points) to 6 s (bands at 80 k-points) on 16 vCPUs (AMD EPYC), summing to 15 s.", "Our DFT code, r²SCAN+rVV10+SOC single point with band energies, 2 runs (13 atoms, 16 k-points): 6 s (bands at 12 k-points) and 15 s (with a search for the band edges over many further k-points) on 16 vCPUs.", "Together these used 18 vCPU-minutes."]}}